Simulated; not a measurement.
{"formula": "K2ReCl5F", "space_group": "I4mm", "property": "effective masses", "method": {"name": "r²SCAN+rVV10 without spin–orbit coupling or phonons, as the bare bands' conductivity masses, averaged over each edge's carriers at 300 K", "program": "The DFT code and BoltzTraP2 26.3.1"}, "notes": ["A carrier's mass is the harmonic mean over directions.", "The distance to the next band is the least at one k-point, among the states within 0.1 eV of the edge.", "The masses are averaged over magnetic domains.", "Spin–orbit coupling on its heavy atoms can change the masses markedly.", "The moments are held in their order, which a real crystal may have lost at 300 K. Another order, even of nearly the same energy, can halve or double a heavy mass.", "Values are capped at 50 mₑ. A heavier mass is only rough, and the interpolation's noise can make it far too light.", "The remaining notes are on the crystal's structure and ground state.", "Without a U, the gap in r²SCAN+rVV10 of a compound with moments on an open d shell can be several times too narrow.", "The magnetic orders were compared without spin–orbit coupling, which is strong on Re, and can change which is lowest.", "r²SCAN+rVV10 can choose the wrong magnetic order, or give one to a crystal that really has none."], "caution": "Some of these results are doubtful; see the notes after them.", "structure": {"cell": {"a": 6.869, "c": 9.364}, "sites": [["K", "4b", 0, 0.5, 0], ["Re", "2a", 0, 0, 0.2496], ["Cl", "2a", 0, 0, -0.0002], ["Cl", "8c", 0.2429, 0.2429, 0.251], ["F", "2a", 0, 0, 0.4581]], "relaxed_in": "r²SCAN+rVV10", "starting_structure": "a calculated one from the Alexandria database"}, "values": {"electron_mass_mₑ": 14, "electron_masses_by_direction_mₑ": {"in the ab plane": 9.4, "along c": "over 50"}, "electron_density_of_states_mass_mₑ": 12, "effective_density_of_conduction_states_at_300_K_per_cm3": 1.1e+21, "distance_to_the_next_conduction_band_of_its_spin_eV": 0.07, "hole_mass_mₑ": 2.3, "hole_masses_by_direction_mₑ": {"in the ab plane": 2.9, "along c": 1.7}, "hole_density_of_states_mass_mₑ": 3.5, "effective_density_of_valence_states_at_300_K_per_cm3": 1.7e+20, "distance_to_the_next_valence_band_of_its_spin_eV": 0.16}, "ground_state": {"method": "r²SCAN+rVV10", "program": "dft", "energy_above_hull_meV_per_atom": 25, "magnetic_order": "antiferromagnetic"}, "notes_on_the_results": {"notes": ["Electrons: 9.43 mₑ in the ab plane and 690 along c, with a harmonic mean of 14.1. Their density-of-states mass, with all bands and valleys, is 12.3 mₑ. At the edge's own wavevector, the next band of its spin lies 0.35 eV higher. Among the states within 0.1 eV of the edge, that vertical distance falls to about 0.07 eV.", "The magnetic cell is twice as large as the crystal's primitive cell. That folds the bands, so the next band can be the same one, brought from another wavevector."], "on_the_method": {"known_error": "We have no test on magnets or on bands as narrow as its electrons', whose masses depend strongly on the functional, and whose real carriers often hop as small polarons."}}, "run_times": {"this_property": ["r²SCAN+rVV10 single point with band energies, 6 runs (18 atoms, 96 k-points, spin-polarised): from 26 s (bands at 1 k-point) to 1.9 min (bands at 168 k-points) on 16 vCPUs, summing to 6.8 min.", "BoltzTraP2, band interpolation and Boltzmann transport (18 atoms, 12 bands, 267 irreducible k-points): 3 s on 4 vCPUs (AMD EPYC).", "Together these used 1.8 vCPU-hours."]}}